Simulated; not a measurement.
{"molecule": "Hf(MeCp)2", "what": "The cross section and rate for the ionisation of bis(methylcyclopentadienyl)hafnium by electrons, with its polarisability, in the gas", "formula": "C12H14Hf", "ligands": {"MeCp": "methylcyclopentadienyl"}, "about": "Each species is calculated as one molecule in vacuum, in its lowest form found. Molecules are chosen to fill series, and some have never been made.", "series": ["The ions of M(MeCp)2, in the gas", "The ions of Hf(MeCp)X, in the gas", "The ions of HfX2, in the gas", "The ions of Hf(MeCp)₂₋ₙMeₙ, in the gas", "The ions of Hf(MeCp)₂₋ₙ(NMe2)ₙ, in the gas", "The ions of Hf(MeCp)₂₋ₙ(OMe)ₙ, in the gas"], "method": {"structure": "The lowest form found of the neutral, a triplet, from starts that the learned potential OrbMol-v2 proposed. It was relaxed in ωB97X-D3(BJ), in PySCF.", "cross_section": "The binary-encounter-Bethe (BEB) model of Kim and Rudd (Phys. Rev. A 50, 3954), a formula with no fitted constant, on the binding and kinetic energies of Hartree–Fock orbitals from PySCF 2.15.1. Those are in def2-TZVP. The level with the largest share (97%) of the orbital that ωB97X-D3(BJ)'s ion lacks is moved to ωB97M-V's vertical ionisation energy, as is any that lies above that, and the others keep Hartree–Fock's energies, which are often too deep. The rates depend strongly on those levels, so they're rougher than the peak. It's the total over all the ions that a collision gives, but leaves out excitation followed by autoionisation. Orbitals of like energies are listed together. Atoms beyond Ne have that basis uncontracted, and SBKJC core potentials, after Huo and Kim (Chem. Phys. Lett. 319, 576). Ionisation from those cores is left out.", "on_G₀W₀'s_levels": "The same sum, on ωB97X-D3(BJ)'s orbitals in that basis, with their binding energies from PySCF's G₀W₀ (density-fitted, by analytic continuation), and with no level moved. Each estimates a band of the photoelectron spectrum, without spin–orbit coupling, though beyond about 20 eV a real band often breaks up into satellites. Levels that DFT puts deeper than 40 eV only keep DFT's energies, and are marked so. A level's make-up is Löwdin's, in the free atoms' orbitals. Each spin has levels of its own, which only roughly stand for the ion's multiplets.", "dipole_and_polarisability": "ωB97M-V without its VV10 term, in PySCF, with all electrons in x2c-TZVPPall and diffuse functions. The polarisability is the electronic part alone, from the dipole in small static fields."}, "checks_against_measurements": ["On 1 measured peak cross section of a transition metal's compound, BEB on Hartree–Fock's levels is off by 0.30 Å² (2.0%), but that is too few to judge. BEB on G₀W₀'s levels is off by 9.7%.", "The rates, and the cross sections away from the peak, aren't checked.", "On 23 measured first photoelectron bands of transition metals' compounds (mostly closed shells), G₀W₀ is off by a mean of 0.25 eV (2.6%) and at most 0.7 eV, which passes the limit of 5% that was set beforehand. Their deeper levels aren't checked.", "On 16 measured polarisabilities (of hydrides, halides, three metallocenes and OsO4), ωB97M-V is off by a mean of 0.31 Å³ (3.6%), which passes the limit of 6% that was set beforehand, as do its trends. It had no case like this one, so this counts as unchecked."], "doubts": ["Some of these results are doubtful; see the notes after them."], "vertical_ionisation_energy_eV": {"ωB97M-V": 5.22, "PBE0-D3(BJ)": 5.32, "r²SCAN-D4": 5.41, "B2GP-PLYP-D3(BJ)": 5.29}, "Hartree–Fock_orbitals_[binding_eV,kinetic_eV,electrons]": [[5.7, 19.9, 1, "moved to the ionisation energy"], [6.1, 28.9, 1], [8.6, 30.1, 2], [8.9, 29.7, 2], [9.2, 29.5, 2], [9.4, 29.1, 2], [13.5, 31.8, 4], [13.6, 35.5, 2], [14.1, 38.4, 4], [14.4, 27.9, 2], [14.8, 34.6, 6], [15.0, 33.4, 2], [15.8, 27.4, 6], [16.3, 23.7, 2], [18.5, 30.5, 4], [19.7, 33.2, 4], [20.2, 34.9, 4], [24.5, 39.2, 4], [26.1, 40.9, 4], [27.7, 37.9, 4], [31.8, 38.7, 4], [42.1, 43.7, 2], [42.9, 41.7, 1], [43.9, 42.3, 3], [79.6, 32.9, 2], [305.7, 435.9, 24]], "BEB_cross_section_Å²": {"8 eV": 1.57, "10 eV": 3.3, "12 eV": 5.5, "15 eV": 8.55, "20 eV": 14.9, "30 eV": 24.1, "50 eV": 31.4, "70 eV": 32.6, "100 eV": 31.3, "200 eV": 24.4, "500 eV": 14.2, "1000 eV": 8.56}, "its_peak": {"eV": 69, "Å²": 32.6}, "BEB_rate_coefficient_for_Maxwellian_electrons_m³_per_s": {"kT = 2 eV": {"value": 4.3e-15, "with_the_methods'_highest_and_lowest_ionisation_energies": [4e-15, 4.3e-15]}, "kT = 3 eV": {"value": 1.8e-14, "with_the_methods'_highest_and_lowest_ionisation_energies": [1.7e-14, 1.8e-14]}, "kT = 5 eV": {"value": 7e-14, "with_the_methods'_highest_and_lowest_ionisation_energies": [6.8e-14, 7e-14]}, "kT = 10 eV": {"value": 2.7e-13, "with_the_methods'_highest_and_lowest_ionisation_energies": [2.7e-13, 2.7e-13]}}, "on_G₀W₀'s_levels": {"G₀W₀_levels_[binding_eV,kinetic_eV,electrons,make-up]": [[5.2, 30.0, 1, "77% Hf 5d, 20% C 2p"], [5.3, 22.2, 1, "53% Hf 5d, 37% Hf 6s"], [8.4, 31.6, 2, "90% C 2p"], [8.6, 31.5, 2, "88% C 2p"], [8.9, 31.1, 3, "81% C 2p"], [9.1, 30.8, 1, "79% C 2p"], [12.3, 30.7, 2, "86% C 2p"], [12.3, 36.2, 4, "73% C 2p, 25% H 1s"], [12.7, 38.3, 4, "87% C 2p"], [13.3, 34.3, 6, "74% C 2p, 22% H 1s"], [13.5, 30.8, 1, "71% C 2p, 23% H 1s"], [13.5, 33.9, 3, "70% C 2p, 26% H 1s"], [14.5, 25.3, 4, "74% C 2p"], [14.5, 28.8, 4, "61% C 2p, 33% H 1s"], [16.6, 32.4, 4, "62% C 2p, 21% H 1s"], [17.5, 32.6, 4, "52% C 2p, 25% H 1s"], [17.9, 35.5, 4, "52% C 2p, 23% C 2s"], [21.2, 40.1, 4, "46% C 2s, 30% C 2p"], [22.2, 41.7, 4, "54% C 2s, 30% C 2p"], [23.7, 38.5, 4, "56% C 2s, 23% C 2p"], [26.7, 39.2, 4, "64% C 2s, 22% C 2p"], [38.0, 42.9, 3, "97% Hf 5p"], [38.9, 42.5, 3, "97% Hf 5p"], [71.5, 33.5, 2, "96% Hf 5s", "DFT's"], [279.6, 435.4, 24, "99% C 1s", "DFT's"]], "BEB_cross_section_Å²": {"8 eV": 1.88, "10 eV": 3.92, "12 eV": 6.19, "15 eV": 10.4, "20 eV": 18.2, "30 eV": 28.7, "50 eV": 36.4, "70 eV": 37.4, "100 eV": 35.7, "200 eV": 27.5, "500 eV": 15.9, "1000 eV": 9.55}, "its_peak": {"eV": 66, "Å²": 37.5}, "BEB_rate_coefficient_for_Maxwellian_electrons_m³_per_s": {"kT = 2 eV": 5.2e-15, "kT = 3 eV": 2.1e-14, "kT = 5 eV": 8.4e-14, "kT = 10 eV": 3.2e-13}, "agreement": "Its first level, at 5.16 eV, is 1% below ωB97M-V's vertical ionisation energy without its spin–orbit shift. Its peak is 15% above that on Hartree–Fock's levels, and its rate at kT = 3 eV is 20% above theirs."}, "in_ωB97M-V": {"dipole_moment_D": 0.57, "mean_polarisability_Å³": 27.5}, "atoms_in_ωB97X-D3(BJ)_Å": "Hf 0.000 0.000 0.000; C -1.534 1.382 1.402; C -2.251 0.891 0.271; C -2.921 1.726 -0.787; C -2.321 -0.532 0.401; C -1.657 -0.907 1.609; C -1.172 0.278 2.213; H -1.322 2.430 1.614; H -3.004 1.179 -1.738; H -2.362 2.655 -0.977; H -3.942 2.005 -0.476; H -2.847 -1.205 -0.277; H -1.561 -1.917 2.005; H -0.594 0.332 3.136; C 1.145 -1.340 -1.772; C -0.010 -0.720 -2.332; C -1.184 -1.426 -2.955; C 0.213 0.692 -2.301; C 1.502 0.933 -1.733; C 2.063 -0.326 -1.406; H 1.297 -2.414 -1.659; H -1.384 -2.387 -2.457; H -2.098 -0.816 -2.895; H -0.995 -1.633 -4.021; H -0.461 1.449 -2.703; H 1.978 1.904 -1.600; H 3.032 -0.489 -0.931", "notes_on_the_results": {"doubts": ["The singlet of Hf(MeCp)2 lies too close to its triplet to be sure of its spin."]}, "run_times": ["ωB97X-D3(BJ) relaxations of a neutral species, with its vibrations, and its single points in four functionals and with spin–orbit coupling, and its ions at that structure, its Hartree–Fock orbitals and its dipole in small fields, in PySCF (27 atoms): 5,405 s on 16 vCPUs (AMD EPYC).", "ωB97X-D3(BJ) single points of a neutral and its cation, with the neutral's Hartree–Fock orbitals and G0W0 levels, in PySCF (27 atoms): 820 s on 16 vCPUs (AMD EPYC)."]}